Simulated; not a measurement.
{"formula": "BiCuGe2S6", "space_group": "C2/c", "property": "orbital make-up of the electronic states", "method": {"name": "r²SCAN, with Löwdin's projections of the states", "program": "our DFT code", "known_error": "In our tests on 61 crystals, our DFT code and VASP agreed within 0.05 eV on a centre and 1 point on a share nine times in ten, but another choice of orbitals often changes a share by 10 to 60% of itself, and typically moves a centre by 0.1 eV, or by 0.3 for an early metal's d and 0.7 for a metal's p."}, "notes": ["Our DFT code projects the states on free atoms' orbitals, made orthogonal by Löwdin's method, and our own script averages over energy, so counts and shares are approximate.", "A shell's centre is the mean energy of the middle 80% of its filled states, over all its element's atoms, and its marks are the means around their 10% and 90% points. Its count includes its share of the bonds, so a formally empty shell has one too.", "Energies are from the valence-band top, and states are counted down to −12 eV, or −17 for Bi 6s, Bi 6p, Ge 4s, Ge 4p and S 3p. A shell may have gaps between its marks, so its centre is a mean and needn't be a level. Weight in a distant band can pull a mark far out, and the centre too.", "The shares of the highest filled and the lowest empty state are means over any states that are degenerate with them. Those within 0.3 eV can differ, since a flatter band nearby can outweigh that state.", "The rest of the states lies in shells that aren't named, such as most elements' outer s, or in no orbital, as between the atoms. Most metals' empty p shells aren't projected on, so their neighbours' counts and shares take in part of that weight.", "These states are calculated without spin–orbit coupling, which would split Bi 6p.", "The remaining notes are on the crystal's structure and ground state.", "r²SCAN puts Cu's and Ag's filled d levels too high, so such a compound's gap is typically 0.6 to 1.1 eV too narrow, and can close.", "With spin–orbit coupling a gap in r²SCAN is usually too narrow, so it needn't be nearer the real one than the gap without."], "values": {"filled_shells": {"Bi 6s": {"electrons_per_atom": 2.0, "centre_eV": -10.64, "lower_mark_eV": -14.1, "upper_mark_eV": -3.5}, "Bi 6p": {"electrons_per_atom": 2.1, "centre_eV": null, "lower_mark_eV": null, "upper_mark_eV": -2.2}, "Cu 3d": {"electrons_per_atom": 9.7, "centre_eV": -1.44, "lower_mark_eV": -3.1, "upper_mark_eV": -0.5}, "Ge 4s": {"electrons_per_atom": 1.2, "centre_eV": -10.72, "lower_mark_eV": -15.0, "upper_mark_eV": -6.2}, "Ge 4p": {"electrons_per_atom": 2.1, "centre_eV": null, "lower_mark_eV": null, "upper_mark_eV": -2.8}, "S 3p": {"electrons_per_atom": 4.6, "centre_eV": -3.2, "lower_mark_eV": -6.4, "upper_mark_eV": -1.0}}, "shares_within_0.3_eV_of_the_valence_band_top_percent": {"S 3p": 49, "Cu 3d": 40, "Bi 6s": 2, "Ge 4p": 1, "Ge 4s": 1, "Bi 6p": 1, "the rest": 6}, "shares_within_0.3_eV_of_the_conduction_band_bottom_percent": {"S 3p": 34, "Bi 6p": 24, "Ge 4s": 19, "Ge 4p": 5, "Cu 3d": 2, "the rest": 16}, "shares_of_the_highest_filled_state_percent": {"S 3p": 55, "Cu 3d": 36, "Bi 6s": 3, "Ge 4p": 1, "the rest": 4}, "shares_of_the_lowest_empty_state_percent": {"Bi 6p": 29, "S 3p": 27, "Ge 4s": 18, "Ge 4p": 6, "Cu 3d": 2, "the rest": 18}}, "structure": {"cell": {"a": 12.609, "b": 11.704, "c": 6.63, "beta": 109.69}, "sites": [["Bi", "4e", 0, 0.1293, 0.25], ["Cu", "4e", 0, 0.7657, 0.25], ["Ge", "8f", 0.1943, 0.4259, 0.2257], ["S", "8f", 0.1176, 0.0751, 0.6779], ["S", "8f", 0.1312, 0.2587, 0.073], ["S", "8f", 0.1298, 0.4259, 0.5034]], "relaxed_in": "r²SCAN", "starting_structure": "a calculated one from the Alexandria database"}, "ground_state": {"method": "r²SCAN", "program": "our DFT code", "energy_above_hull_meV_per_atom": 100, "magnetic_order": "none"}, "notes_on_the_results": {"notes": ["Part of Bi 6p lies far down, among the s bands, which pull its lower mark down to −12.2 eV, and can pull its centre too, which comes out at −4.88 eV, so neither is given as a value.", "Part of Ge 4p lies far down, among the s bands, which pull its lower mark down to −13.6 eV, and can pull its centre too, which comes out at −6.94 eV, so neither is given as a value."]}, "run_times": {"this_property": ["Our DFT code, r²SCAN single point with density of states (20 atoms, 36 k-points, 441-point k-mesh for the density of states): 43 s on 16 vCPUs (AMD EPYC)."]}}